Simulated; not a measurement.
{"formula": "Ag3Sn", "space_group": "Pmmn", "property": "vacancy", "of": {"defect": "Ag vacancy", "site": ["Ag", "2a", 0.25, 0.25, 0.1736], "charge": 0}, "method": {"name": "r²SCAN supercell, relaxed in a fixed cell", "program": "dft", "known_error": "In 25 pure metals the vacancy's energy was 0.3 eV from the measured one on average and up to 1.1 eV off; no alloy or metallic compound was checked, and of magnetic compounds only two oxides, whose O vacancies were 0.3 and 0.9 eV too high."}, "notes": ["It is in a supercell of 48 atoms that repeats every 9.3 Å.", "An element's sites are numbered in the order in which the structure lists them.", "The values leave out spin–orbit coupling.", "The remaining notes are on the crystal's structure and ground state.", "r²SCAN puts grey tin, the reference for Sn, about 0.1 eV per atom too far below white tin, the metal (against the real difference in Mehl et al., arXiv:2010.07168). So a metal's formation energy can be about 0.1 eV too high for each Sn atom, as our fit to measured intermetallics also finds, with a wide scatter. That changes its energy above the hull only where elemental Sn is a competing phase."], "caution": "Some of these results are doubtful; see the notes after them.", "values": {"formation_energy_with_its_atom_put_in_its_element_eV": 0.41, "the_same_with_no_atom_moved_eV": 0.5, "element_as": "fcc Ag (space group Fm-3m)", "change_of_net_moment_muB": 0.0}, "structure": {"origin_choice": 2, "cell": {"a": 4.802, "b": 6.005, "c": 5.22}, "sites": [["Ag", "2a", 0.25, 0.25, 0.1736], ["Ag", "4e", 0.25, 0.0004, 0.6623], ["Sn", "2b", 0.25, 0.75, 0.1676]], "relaxed_in": "r²SCAN", "starting_structure": "a measured one from the Crystallography Open Database"}, "ground_state": {"method": "r²SCAN", "program": "dft", "energy_above_hull_meV_per_atom": 19, "magnetic_order": "none"}, "notes_on_the_results": {"notes": ["Of the sites that DFT relaxed, the cheapest is Ag1.", "Relaxing moves the nearest atoms: 8 Ag by 0.02 Å inwards on average; 4 Sn by 0.08 Å inwards on average.", "A learned potential (PET-OMat) gave DFT its first guesses, and found no other low minimum by pushing the atoms around this vacancy. Also relaxed: Ag2, 0.02 eV higher (its largest move is Sn's 0.11 Å).", "The crystal lies above a mixture that has elemental Ag, so Ag's chemical potential in it may be above the element's, which would raise the energy by as much."]}, "run_times": {"this_property": ["The learned potential PET-OMat, relaxations of a supercell with a vacancy (47 atoms, 2 defect positions): 21 s on 16 vCPUs (AMD EPYC).", "r²SCAN relaxation in a fixed cell, 3 runs (18 k-points, 3 steps): from 2.0 min to 7.3 min (both of those: 47 atoms) on 16 vCPUs, summing to 11 min.", "r²SCAN single point, 9 runs: from 28 s (8 atoms, 1,134 k-points) to 36 min (47 atoms, 189 k-points) on 16 vCPUs, summing to 63 min.", "r²SCAN single point (8 atoms, 108 k-points): 9 s on 4 vCPUs (AMD EPYC).", "Together these used 20 vCPU-hours.", "Its runs, timed or not, include those on the perfect crystal, but not any shared ones behind its element's energy."]}}